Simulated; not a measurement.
{"formula": "Sc3Ag", "space_group": "Immm", "property": "Bader charges", "method": {"name": "r²SCAN, with Bader's analysis of the density", "program": "our DFT code", "known_error": "In our tests on over 100 crystals, our DFT code's and VASP's mean charges of an element differed by 0.01 e in the median, and by about 0.3 e at most, in perchlorates, where our DFT code's match a calculation with all the electrons."}, "notes": ["A Bader charge is not an oxidation state: in a salt it's usually smaller, and in an alloy it also counts how the atoms share the space.", "Our own script averages the atoms' charges, and gives any maximum of the density on a bond between two like atoms of a non-metal or metalloid to those atoms.", "Electrons between the atoms, as in an electride, count as an atom's unless the density has a maximum there."], "caution": "Some of these results are doubtful; see the notes after them.", "values": {"mean_charges_e": {"Sc": null, "Ag": -2.28}, "mean_basin_volumes_Å3": {"Sc": 16.2, "Ag": 34.4}, "electrons_outside_the_atoms_per_formula_unit": null}, "structure": {"cell": {"a": 3.502, "b": 4.907, "c": 10.358}, "sites": [["Sc", "2a", 0, 0, 0], ["Sc", "4j", 0.5, 0, 0.28], ["Ag", "2c", 0.5, 0.5, 0]], "relaxed_in": "r²SCAN", "starting_structure": "a calculated one from the Alexandria database"}, "ground_state": {"method": "r²SCAN", "program": "our DFT code", "energy_above_hull_meV_per_atom": 49, "magnetic_order": "none"}, "notes_on_the_results": {"notes": ["The density has maxima away from the nuclei, whose 0.78 electrons per formula unit belong to no atom.", "Some are so faint that a small change of the density could remove them. Sc has +1.02 e with them and about +0.76 without, so its charge is not settled.", "The basins leave out 7% of the cell, where the density is under 0.001 electrons per bohr³ or belongs to no atom.", "The remaining notes are on the crystal's structure and ground state.", "Another structure of this formula, one from Alexandria in space group Imma, lies 32 meV per atom below the crystal."]}, "run_times": {"this_property": ["Our DFT code, r²SCAN single point with Bader charges (4 atoms, 2,560 k-points): 34 s on 4 vCPUs (AMD EPYC)."]}}